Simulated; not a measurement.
{"formula": "YAl3(BO3)4", "space_group": "R32", "property": "point defect", "of": {"defect": "Y on Al's site"}, "method": {"name": "r²SCAN supercell at one k-point, searched from several starting structures in PBEsol, corrected for its size, and set against HSE06's band edges", "program": "VASP 6.6.1, with our DFT code for the band edges and the permittivity, and pydefect 0.10.1 for the correction", "known_error": "This sort of defect wasn't checked systematically, but donors' levels deeper than 0.1 eV were 0.4 eV from measured ones on average, and anion vacancies' 0.6 eV; formation energies were 0.5 eV off for Schottky and Frenkel pairs, nearly all in halides, and a like calculation of neutral oxygen vacancies was 0.8 eV off."}, "notes": ["Charges from +2 to −2 were calculated, in a supercell of 120 atoms whose images lie 11.0 Å apart. There, at one mean-value k-point, away from Γ, VASP relaxed 18 defect structures with PBEsol, and then, with r²SCAN, the best at each charge that the defect held. A relaxation stops, often at its first step in the second functional, once it is predicted to gain under 4 meV more in the first or 8 meV in the second, and that gain is counted. One that runs out of steps may have up to 50 meV left. The size correction (after Kumagai and Oba) uses a static permittivity of 9.8 to 10.9 by axis.", "An electron that might trap itself beside it wasn't sought. This Y has its usual valence at a charge of 0, so at −2 the last electrons may be trapped on the host's atoms beside it. Only the nearest neighbours are listed, so longer bonds may be left out.", "The remaining notes are on the crystal's structure and ground state.", "The gap in r²SCAN is typically 20 to 30% too narrow, by our tests."], "caution": "Some of these results are doubtful; see the notes after them.", "values": {"stable_charges": null, "transition_levels": null, "formation_energy_with_fermi_level_at_valence_band_top_eV": null, "formation_energy_with_fermi_level_in_mid_gap_eV": null}, "structure": {"cell": {"a": 9.286, "c": 7.225}, "sites": [["Y", "3a", 0, 0, 0], ["Al", "9d", 0.4442, 0, 0], ["B", "3b", 0, 0, 0.5], ["B", "9e", 0.557, 0, 0.5], ["O", "9e", 0.1488, 0, 0.5], ["O", "9e", 0.4087, 0, 0.5], ["O", "18f", 0.0331, 0.816, 0.1881]], "relaxed_in": "r²SCAN", "starting_structure": "a calculated one from the Materials Project"}, "ground_state": {"method": "r²SCAN", "program": "our DFT code", "energy_above_hull_meV_per_atom": 0, "magnetic_order": "none"}, "notes_on_the_results": {"notes": ["The band edges are HSE06's, by our DFT code, 7.4 eV apart. Aligned by the mean electrostatic potential, HSE06's valence-band top lies 0.94 eV below r²SCAN's, and its conduction-band bottom 0.32 eV above r²SCAN's, whose gap is 6.11 eV with the supercell's settings. Unless it is said below, a deep level stays put while those edges move, so its depth changes by that edge's shift.", "The defect's levels aren't settled, since at a charge of +1 a run didn't finish or didn't settle.", "The study goes on without counting those runs of the defect, so none of the numbers below is settled. As the Fermi level rises through the gap, the defect's charge goes from +1 to 0, then −2. (+1/0) lies 1.02 eV above the valence-band top and 6.34 eV below the conduction-band bottom: its hole traps itself on a single O (one with 2 Al and 1 B neighbours). That comes from the closed shell's own orbital, counted from the band edge, which avoids the self-interaction that spreads such a carrier. This level moves with that edge, so HSE06's shift is no part of its depth. This study doesn't try the perfect crystal, which may trap a hole as deeply by itself. (0/−2) lies 6.53 eV above the valence-band top and 0.83 eV below the conduction-band bottom. It takes more than one electron at once (negative U), and there the charge −1 lies 0.38 eV higher.", "At a charge of 0, it has 6 O at 2.13 to 2.22 Å, where Al had 6 O at 1.86 to 1.93 Å. At a charge of −2, it has 6 O at 2.12 to 2.31 Å, where Al had 6 O at 1.86 to 1.93 Å, and lies 0.3 Å off the site. At a charge of +1 the defect has the trapped hole. 70% of its orbital is on one O, with 11% on another O nearby. The first O's bond to B, of 1.38 Å, lengthens by 0.04 Å, and its 2 bonds to Al, of 1.91 Å, lengthen by between 0.15 and 0.19 Å.", "Formation energy, not settled: 2.03 eV with the Fermi level in mid-gap (1.00 eV at the valence-band top and 0.36 eV at the conduction-band bottom), under the conditions of growth that favour the defect most, with chemical potentials, counted from the elements at 0 K, of −8.55 eV for Y and −6.59 eV for Al, in equilibrium with solid YBO₃ from the Materials Project. Under the conditions that favour it least, it costs 0.51 eV more.", "At a charge of −2 the defect can capture a hole from the valence-band top, which frees 6.15 eV. Its luminescence isn't settled, since its levels aren't, so these numbers are only for information. The atoms then move, by 3.2 amu^½ Å in mass-weighted distance, and give 2.37 eV to phonons, so the emission peaks at 3.78 eV. Of that relaxation, 0.40 eV is the correction for the cell's size, mostly for the ions' polarisation beyond it. The motion and its forces are only those within the cell. By the forces that set off that motion, the phonons' mean energy is 87 meV, and so the Huang–Rhys factor is 27. That makes the band 1.07 eV wide at half its height in the cold, and 1.11 eV at 300 K. The two states' parabolas cross 1.5 eV up, which is the classical barrier to capture without light. Any error in HSE06's gap passes into these energies. This capture is at the level (−1/−2), 6.15 eV above the valence-band top and 1.22 eV below the conduction-band bottom. That isn't among the levels above, since the state at a charge of −1 misses being stable by 0.38 eV where it comes nearest. In that state, with one unpaired electron and 51% of the atoms' spin on one Y and one B, it has 6 O at 2.15 to 2.29 Å, where Al had 6 O at 1.86 to 1.93 Å, and lies 0.3 Å off the site.", "At a charge of +1 at least one starting structure didn't settle, or rearranged the whole cell, and is left out."]}, "run_times": {"this_property": ["Our DFT code, r²SCAN single point (20 atoms, 4×4×4 k-mesh): 9 s on 4 vCPUs (AMD EPYC).", "Our DFT code, HSE06 single point with band energies (20 atoms, 28 k-points, bands at 4 k-points): 42 s on 16 vCPUs (AMD EPYC).", "Our DFT code, r²SCAN single point with band energies (20 atoms, 100 k-points, bands at 4 k-points): 10 s on 4 vCPUs (AMD EPYC).", "Our DFT code, r²SCAN DFPT Γ-point phonons, permittivity and Born charges with their ground state (20 atoms, 4×4×4 k-mesh, further k-points of its own for the field's response): 20 s on 16 vCPUs (AMD EPYC).", "pydefect, finite-size charge corrections, 25 runs: 2 to 3 s each on 4 vCPUs (Intel Xeon), summing to 55 s.", "Its runs, timed or not, include those on the perfect crystal, and any on an element, but not those behind its hull of competing phases."]}}